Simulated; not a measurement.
{"formula": "Mn2CuAl3", "space_group": "Cmmm", "property": "magnetic moments under pressure", "method": {"name": "r²SCAN, from cells of slightly less and more volume with the shape and atoms relaxed, at 0 K", "program": "dft", "known_error": "In our tests of r²SCAN on three strongly magnetic metals, the net moment's fall with pressure was within 12% of the measured one in two of them, but three times too small in YFe₂, and in 29 crystals whose d ln m/d ln V was 1 or more, another meta-GGA found no magnetic order in half, and typically differed by a factor of two in the rest."}, "notes": ["r²SCAN can give V, Cr or Mn moments that are too large, or that the real metal lacks, and may then make it far too soft. In one test, on ten metals in which a third or more of the atoms were of those elements and had at least 1 μB, three bulk moduli were 24 to 43% below the measured ones, and the rest within 18%.", "The remaining notes are on the crystal's structure and ground state.", "r²SCAN can give a metal moments that are too large, or that the real one lacks, and can choose the wrong order.", "r²SCAN's large moments on Mn made several metals' volumes over 5% too large in our tests."], "caution": "The crystal's structure or ground state is in some doubt; see the notes after the results.", "structure": {"cell": {"a": 3.873, "b": 11.742, "c": 3.561}, "sites": [["Mn", "4i", 0, 0.3339, 0], ["Cu", "2a", 0, 0, 0], ["Al", "2c", 0.5, 0, 0.5], ["Al", "4j", 0, 0.1667, 0.5]], "relaxed_in": "r²SCAN", "starting_structure": "a calculated one from the Alexandria database"}, "values": {"log_moment_slope_with_log_volume": 1.1, "hydrostatic_bulk_modulus_GPa": 110}, "ground_state": {"method": "r²SCAN", "program": "dft", "energy_above_hull_meV_per_atom": 9, "magnetic_order": "antiferromagnetic", "kind_of_order_is_decided_in_this_method": false}, "notes_on_the_results": {"notes": ["With 2% less and more volume (steps of 0.02 in ln V), and the shape and atoms relaxed, in the same magnetic order, the pressure changes by +2.30 and −2.09 GPa, which is a bulk modulus of 110 GPa. Each 1% of volume changes a by 0.31%, b by 0.30% and c by 0.40%.", "The integral of the spin density's size, which is 1.17 μB per atom, changes by −2.20% when squeezed and by +2.19% when stretched, so d ln m/d ln V is 1.10.", "The remaining notes are on the crystal's structure and ground state.", "The crystal's relaxation moved far from the starting structure.", "Another structure of this formula, one built by analogy with a form of Co₂CuAl₃, in space group P4/mmm, lies 6 meV per atom below the crystal.", "The magnetic order is undecided, since the lowest states are too close to rank with confidence.", "In its magnetic order, a distortion shifts atoms by up to 0.01 Å, which is averaged out in the structure that is given."]}, "run_times": {"this_property": ["r²SCAN relaxation in a fixed cell, 8 runs (24 atoms, 324 k-points, spin-polarised): from 34 s (2 steps) to 72 s (4 steps) on 16 vCPUs (AMD EPYC), summing to 7.1 min."]}}